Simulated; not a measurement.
{"formula": "YTi2Al4", "space_group": "I4/mmm", "property": "relaxed structure and formation energy", "method": {"name": "r²SCAN", "program": "dft", "known_error": "On alloys and other crystals with few anions or none in our tests, it missed measured formation enthalpies by 0.05 eV per atom and volumes by 1.5% on average. Its competing phases and elements may have used any of our builds. Put on one zero, their energies agreed within 0.13 meV per atom in nine of ten, but about one magnetic run in fifty ended in another state."}, "notes": ["A learned potential took the relaxation's first steps, and DFT finished it. No distortion of lower symmetry was looked for, except any that an order of spins or orbitals brings, so the crystal may be unstable against one.", "The hull is built from a list of measured and predicted phases of these elements, in the same method. Most of those were relaxed by a learned potential and then loosely by DFT, which in a few left the potential's cell as it was.", "In our tests the cohesive energies of 22 transition metals missed by 0.4 eV per atom on average, and a compound carries its elements' errors in proportion.", "The states at the Fermi level are averaged over about 0.1 eV.", "The formation energy is relative to hcp Y (ferromagnetic in r²SCAN, unlike the real metal; the moments lower that metal by about 40 meV per Y atom), ω-Ti (lower in r²SCAN than its usual form) and fcc Al.", "Our list of phases has no other structure of this formula, so none was compared.", "r²SCAN can give a metal moments that are too large, or that the real one lacks, and can choose the wrong order."], "structure": {"cell": {"a": 6.859, "c": 5.471}, "sites": [["Y", "2a", 0, 0, 0], ["Ti", "4d", 0, 0.5, 0.25], ["Al", "8h", 0.3051, 0.3051, 0]], "relaxed_in": "r²SCAN", "before_relaxation": {"source": "a calculated one, made by putting other elements into a structure from the Materials Project or the Crystallography Open Database and relaxing it with the learned potential PET-OMat", "space_group": "I4/mmm", "cell": {"a": 6.944, "c": 5.332}, "sites": [["Y", "2a", 0, 0, 0], ["Ti", "4d", 0, 0.5, 0.25], ["Al", "8h", 0.3033, 0.3033, 0]]}}, "values": {"formation_energy_eV_per_atom": -0.477, "energy_above_hull_meV_per_atom": 26, "cohesive_energy_eV_per_atom": 4.46, "band_gap_eV": 0.0, "states_at_fermi_level_per_eV_per_atom": 0.61, "unenhanced_sommerfeld_coefficient_mJ_per_K2_per_mol_of_atoms": 1.44, "density_g_per_cm3": 3.77, "volume_Å3_per_atom": 18.39, "magnetic_order": "antiferromagnetic", "kind_of_order_is_decided_in_this_method": true, "net_moment_μB_per_formula_unit": 0.0, "dimensions_of_bonding": 3, "is_polar": false, "nearest_neighbours_Å": {"Al–Al": 2.67, "Ti–Ti": 2.74, "Y–Al": 2.96}, "neighbours": {"Y": "12 Al (4 at 2.96 and 8 at 3.33 Å)", "Ti": "2 Ti at 2.74 Å and 8 Al at 2.83 Å", "Al": "4 Al (2 at 2.67 and 2 at 2.94 Å), 4 Ti at 2.83 Å and 3 Y (1 at 2.96 and 2 at 3.33 Å)"}, "shortest_distances_of_other_pairs_Å": {"Y–Ti": 3.69}, "lowest_mixture_of_other_formulas": [{"formula": "TiAl", "space_group": "P4/mmm", "share_of_atoms": 0.571, "formation_energy_eV_per_atom": -0.444, "structure_is_from": "the Materials Project"}, {"formula": "YAl2", "space_group": "Fd-3m", "share_of_atoms": 0.429, "formation_energy_eV_per_atom": -0.581, "structure_is_from": "the Materials Project"}], "energy_above_that_mixture_meV_per_atom": 26}, "notes_on_the_results": {"notes": ["The relaxed crystal is itself among the listed phases, one built by analogy."]}, "run_times": {"relaxation_and_ground_state": ["The learned potential PET-MAD, first guess at the structure, which DFT may not use (7 atoms): 17 s on 4 vCPUs (Intel Xeon).", "r²SCAN single point, 13 runs: from 4 s (7 atoms, 96 k-points, spin-polarised) to 64 s (14 atoms, 360 k-points, spin-polarised) on 4 vCPUs (Intel Xeon), summing to 4.9 min.", "r²SCAN relaxation, 2 runs (spin-polarised): 10 s (7 atoms, 7×7×7 k-mesh, 6 steps) and 20 s (14 atoms, 144 k-points, 3 steps) on 4 vCPUs (AMD EPYC 9R45).", "r²SCAN single point, 3 runs (spin-polarised, light settings): from 18 s (14 atoms, 128 k-points) to 39 s (7 atoms, 256 k-points) on 4 vCPUs, summing to 84 s.", "r²SCAN single point with band energies (14 atoms, 360 k-points, bands at 108 k-points, spin-polarised): 42 s on 4 vCPUs (AMD EPYC 9R45).", "Together these used 31 vCPU-minutes."]}}